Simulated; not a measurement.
{"formula": "Cu3Cr2O8", "space_group": "P-1", "property": "magnetic ground state among collinear orders", "method": {"name": "r²SCAN+U (U = 3 eV on Cu and 1 eV on Cr)", "program": "dft", "known_error": "On oxides and halides with a U in our tests, it told rightly whether a magnet has a net moment or is an antiferromagnet in 158 of 184, missed measured ordered moments by 0.3 μB on average, and gave an order to 10 of 11 that really have none. Its competing phases and elements may have used one too. Put on one zero, their energies agreed within 0.13 meV per atom in nine of ten, but about one magnetic run in fifty ended in another state."}, "notes": ["The moments are spins alone, and a site's is that within a sphere whose radius is about 0.4 of its atom's shortest bond.", "A label such as Cu1 counts that element's sites, in the structure's order.", "In our tests on ten oxides and oxychlorides of divalent Cu, the gap in r²SCAN with a U missed measured ones by 0.4 eV on average, and was from 1.0 too narrow to 0.4 too wide."], "caution": "Some of these results are doubtful; see the notes after them.", "structure": {"cell": {"a": 5.109, "b": 5.332, "c": 6.427, "alpha": 71.22, "beta": 89.05, "gamma": 68.64}, "sites": [["Cu", "1a", 0, 0, 0], ["Cu", "2i", 0.2892, 0.2226, 0.3116], ["Cr", "2i", 0.3606, 0.3607, 0.7801], ["O", "2i", 0.1273, 0.6861, 0.6712], ["O", "2i", 0.2371, 0.2059, 0.0199], ["O", "2i", 0.3124, 0.6404, 0.1738], ["O", "2i", 0.3746, 0.1559, 0.6182]], "relaxed_in": "r²SCAN+U (U = 3 eV on Cu and 1 eV on Cr)", "starting_structure": "a calculated one from the Open Quantum Materials Database"}, "values": {"magnetic_order": "ferrimagnetic", "kind_of_order_is_decided_in_this_method": true, "net_moment_μB_per_formula_unit": 1.0, "magnetisation_T": 0.076, "site_moments_μB": {"Cu1": 0.59, "Cu2": 0.66, "Cr": -0.66, "O1": 0.08, "O2": 0.12, "O3": 0.1, "O4": 0.09}, "list_of_orders": [{"order": "the ground state's order (spins opposed in none of the Cu2–Cu2 pairs at 2.98 Å, all of the Cr–Cu1 pairs at 3.14 Å, all of the Cr–Cu2 pairs at 3.19 Å and all at 3.38 Å)", "energy_meV_per_magnetic_atom": 0}, {"order": "spins opposed in all of the Cu2–Cu2 pairs at 2.98 Å, all of the Cr–Cu1 pairs at 3.14 Å, all of the Cr–Cu2 pairs at 3.19 Å and none at 3.38 Å", "energy_meV_per_magnetic_atom": 11.4}, {"order": "spins opposed in none of the Cu2–Cu2 pairs at 2.98 Å, all of the Cr–Cu1 pairs at 3.14 Å, none of the Cr–Cu2 pairs at 3.19 Å and all at 3.38 Å", "energy_meV_per_magnetic_atom": 16.0}]}, "ground_state": {"method": "r²SCAN+U", "program": "dft", "energy_above_hull_meV_per_atom": 57}, "notes_on_the_results": {"notes": ["By their coarse meshes of k-points, the list's energies can be several meV off.", "Spins are parallel out to 2.98 Å, and opposed in all of the Cr–Cu1 pairs at 3.14 Å and in all of the Cr–Cu2 pairs at 3.19 Å.", "This is the lowest state found from 43 collinear starts. The list's distances and energies, per Cu or Cr atom, are from rougher runs with fewer k-points, on the structure relaxed from parallel spins. Some spins of a parallel start turned over by themselves, so there is no relaxed parallel state to compare with. The list leaves out further states, from +17.5 up.", "The electrons with a U may settle in several states, and this is the lowest that a search found in this cell."]}}